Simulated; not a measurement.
{"title": "Later ligand exchange, on hydroxylated α-Al₂O₃(0001), with 15.3 bridging OH per nm²: first WCl₅ binds at O–H and loses Cl as HCl; then the grafted group loses Cl as HCl to another O–H; and in this step the grafted group loses Cl as HCl to another O–H", "sort": "later ligand exchange", "process": "Steps of this sort occur in a precursor's half-cycle of atomic layer deposition. These molecules and this surface are one of many combinations that were calculated for comparison, and need not be a working process.", "equation": "O–H* + (O)₂WCl₃* → (O)₃WCl₂* + HCl", "notation": "A star marks what is bound to the surface. The atoms before a grafted atom count the surface's hydrogens that its ligands have taken, and it may be bonded to more.", "surface": "hydroxylated α-Al₂O₃(0001), with 15.3 bridging OH per nm², carrying the product of O–H* + WCl₅ → O–WCl₄* + HCl, and then of O–H* + O–WCl₄* → (O)₂WCl₃* + HCl. Its W atom is bonded to two O and one OH of the face's own", "molecules": ["WCl₅, tungsten pentachloride", "HCl, hydrogen chloride"], "series": [{"series": "on several surfaces: first WCl₅ binds at X–H and loses Cl as HCl; then the grafted group loses Cl as HCl to another X–H; and in this step the grafted group loses Cl as HCl to another X–H", "what_changes": "the surface", "here": "hydroxylated α-Al₂O₃(0001), with 15.3 bridging OH per nm²"}, {"series": "on hydroxylated α-Al₂O₃(0001), with 15.3 bridging OH per nm²: first MCl₅ binds at O–H and loses Cl as HCl; then the grafted group loses Cl as HCl to another O–H; and in this step the grafted group loses Cl as HCl to another O–H", "what_changes": "the central atom M", "here": "W"}, {"series": "on hydroxylated α-Al₂O₃(0001), with 15.3 bridging OH per nm²: WCl₅ loses one Cl after another, the first as it arrives from the gas", "what_changes": "the number of ligands already lost", "here": 2}], "method": {"slab": "The slab was cut from the bulk crystal, with 4 Al–O₃–Al layers, of which the lowest is held. Each outer Al was replaced by three H. Its back is bare and relaxed. The cell has r²SCAN+rVV10's own lattice constants. For this record DFT relaxed all but the 35 held atoms of the slab's 156 (Al₄₉WH₁₉O₈₄Cl₃), in a periodic cell of 12.58 by 12.58 Å at 120° (1.37 nm²) that is 22.5 Å high.", "dft": "Plane-wave PAW DFT in our DFT code, with a cutoff of 540 eV (around which the plane waves fade out), the Γ point alone, Gaussian smearing of 0.01 eV and a dipole correction. Each gas is one molecule in a box, at the same cutoff. Structures were converged on r²SCAN+rVV10's own forces, to 0.03 eV/Å unless a doubt says otherwise, by our optimiser, in which a learned potential only chooses the next point. Each energy is then a single point with a search for lower electronic states, magnetic ones included. The values in HSE06-D3(BJ), rev-vdW-DF2 and RPBE are such single points on r²SCAN+rVV10's structures, and not those methods' own minima or saddles. RPBE has no dispersion term, so can put a state that dispersion binds, as it does a large adsorbed molecule, far too high.", "search": "Paths were searched with the potential PET-MAD (PET-MAD-S 1.6, learned from r²SCAN without spin), with D3(BJ) added. From 27 choices of reacting atoms it relaxed 196 poses with the bonds half made, tried to climb from 37 of them to saddles, and drove the bonds from 20 other starts, and found 23 paths, repeats included. The choices were of these sorts: at an OH bonded to two Al and one W, with that group's own hydrogen; at an OH bonded to two Al, with that group's own hydrogen; at an OH bonded to two Al and one W, with the proton of a neighbour, an OH bonded to two Al; at an OH bonded to two Al, with the proton of a neighbour, an OH bonded to two Al. A second learned potential made 157 further searches for saddles. The path that is given began as the second potential's proposal. 4 of the lowest paths were then tried in DFT. The record gives one that runs downhill from the gas if there is one, and otherwise the lowest, preferring those without side reactions. A lower path, or another reaction altogether, may exist.", "zero_point_terms": "They are harmonic, from the vibrations of 13 atoms at and around the reacting bonds, with all the others held. Each is for r²SCAN+rVV10's own states, and needn't suit a method whose value is between others.", "warnings": "The optimiser's points go through the program's interface for dynamics, which can warn of a trajectory's energy whenever the search jumps to an unrelated structure. A real change of electronic state at a given structure shows against its single point, and is then listed as a doubt."}, "known_errors": ["This sort of step missed our check against measurements. Against 4 measured apparent activation energies, of silanes with silica's OH and of water with Al–CH₃, with zero-point terms added, r²SCAN+rVV10 was off by 0.27 eV on average (31% of their mean size), and too low in 2. On the same structures the error was 0.26 eV (30%) in HSE06-D3(BJ), 0.28 eV (33%) in rev-vdW-DF2, 0.48 eV (56%) in RPBE. Of 5 differences over 0.3 eV between those cases, r²SCAN+rVV10 had the right sign in 3, and was off by 0.45 eV (55%) on average. One reference was measured in supercritical CO₂, and one is our slope through two measured rates. No barrier of a metal precursor, or on a nitride, was checked. As a rough test of energies, one molecule's ligand exchanges in r²SCAN+rVV10 released this share of a whole cycle's measured heat, which includes the film's condensation: 72% for Al₂O₃.", "In 97 random steps of this kind, searched with one potential, a second search with twice the tries found a path more than 0.1 eV lower, or one with no barrier, in 16, where barriers averaged 0.9 eV. Three slower ones hadn't ended, and neither search can find a mechanism that wasn't among its routes.", "On our structures, mostly of non-metals, VASP's single points repeated 133 of r²SCAN+rVV10's barriers to 0.008 eV on average (1% of their mean size), and 159 reaction energies to 0.012 eV (1%). A finer k-mesh moved such values by under 0.01 eV on average (under 1%), and by 0.17 eV at most.", "Energies are electronic ones, extrapolated to no smearing, with no zero-point, thermal or entropy terms and no spin–orbit coupling. They hold for this slab and coverage, and the slab's size wasn't varied for this case."], "doubts": ["Some of these results are doubtful; see the notes after them."], "reacting_bonds": {"site_and_mechanism": "at an OH bonded to two Al and one W, with the proton of a neighbour, an OH bonded to two Al", "bonds_to_form": ["H144–Cl156"], "bonds_to_break": ["O126–H144"], "pairs_that_the_search_drew_together": ["H147–O126"], "bonds_free_to_break_or_stay": ["W153–Cl156", "O133–H147"]}, "outcome": "No saddle was found. The path rose to a shallow minimum 0.23 eV above its start. So as far as it was followed, the step needs only the rise to the products apart. The rest of the way to the gas wasn't calculated.", "values": [{"quantity": "rise with no saddle", "definition": "The energy of the products apart less that of the surface before the step. r²SCAN+rVV10 found no saddle on the way. The other methods didn't test for one.", "eV": {"r²SCAN+rVV10": 1.2, "HSE06-D3(BJ)": 1.14, "rev-vdW-DF2": 1.09, "RPBE": 0.58}, "agreement": "The slab's 3 methods with dispersion span 0.11 eV, or 9% of r²SCAN+rVV10's value.", "zero_point_term_to_add_eV": {"r²SCAN+rVV10": -0.17}}, {"quantity": "reaction energy", "definition": "The energy of the products apart less that of the surface before the step. It's negative where the step releases energy. The surface after was relaxed from this path's end, and may not be in its lowest form.", "eV": {"r²SCAN+rVV10": 1.2, "HSE06-D3(BJ)": 1.14, "rev-vdW-DF2": 1.09, "RPBE": 0.58}, "agreement": "The slab's 3 methods with dispersion agree on the sign, and span 0.11 eV, or 9% of r²SCAN+rVV10's value. RPBE, without dispersion, has the same sign as r²SCAN+rVV10.", "zero_point_term_to_add_eV": {"r²SCAN+rVV10": -0.17}}, {"quantity": "reaction energy to the lowest product found", "definition": "The same equation's energy, to the lowest product of a separate search over sites and conformers, which a learned potential proposed and DFT relaxed. No path to that product was calculated. This case's series take this value. Its route or site, before it relaxed: at an OH bonded to two Al and one W, with that group's own hydrogen. In it O133 is bonded to Al107, W153 and Al105; W153 is bonded to O122, O133, O114, Cl155 and Cl154.", "eV": {"r²SCAN+rVV10": 1.13, "HSE06-D3(BJ)": 1.08, "rev-vdW-DF2": 1.01, "RPBE": 0.46}, "agreement": "The slab's 3 methods with dispersion agree on the sign, and span 0.12 eV, or 11% of r²SCAN+rVV10's value. RPBE, without dispersion, has the same sign as r²SCAN+rVV10."}, {"quantity": "reaction energy before anything leaves", "definition": "The energy of the path's end less that of the surface before the step.", "eV": {"r²SCAN+rVV10": 0.74, "HSE06-D3(BJ)": 0.67, "rev-vdW-DF2": 0.66, "RPBE": 0.51}, "agreement": "The slab's 3 methods with dispersion agree on the sign, and span 0.08 eV, or 11% of r²SCAN+rVV10's value. RPBE, without dispersion, has the same sign as r²SCAN+rVV10.", "zero_point_term_to_add_eV": {"r²SCAN+rVV10": -0.11}}, {"quantity": "desorption energy of what leaves", "definition": "The energy of the products apart less that of the path's end. It includes the surface's relaxation afterwards, and no barrier to it was searched for.", "eV": {"r²SCAN+rVV10": 0.46, "HSE06-D3(BJ)": 0.47, "rev-vdW-DF2": 0.43, "RPBE": 0.07}, "agreement": "The slab's 3 methods with dispersion agree on the sign, and span 0.04 eV, or 9% of r²SCAN+rVV10's value. RPBE, without dispersion, has the same sign as r²SCAN+rVV10.", "zero_point_term_to_add_eV": {"r²SCAN+rVV10": -0.06}}], "notes": ["HSE06-D3(BJ)'s values are less sure, since the program warned of the path's end and the surface after the step (dispersion reference change)."], "states": {"about": "All of these are r²SCAN+rVV10's, unless a key names another method. An atom's number is its place in the cell, and a bonded neighbour is any atom within about 1.3 times the sum of the covalent radii, which at a saddle can be a mere contact. Energies count from the surface before the step, with any arriving gas far away. Stiff vibrations are the harmonic ones above 1300 cm⁻¹, of the atoms around the reacting bonds alone. Atoms' moments are Hirshfeld's. A slab's gap and edges are those of the whole thin slab at its k-points, surface states and underside included, so they aren't the material's own. Where a molecule has no bound empty level, its LUMO is a state of its box. The dipole is the whole cell's, and is positive where its positive end is on top.", "in_order": [{"state": "the surface before the step", "is": "a minimum", "energy_eV": 0.0, "lengths_Å": {"H144–Cl156": 3.34, "O126–H144": 0.96, "H147–O126": 2.22, "W153–Cl156": 2.46, "O133–H147": 0.97}, "stiff_vibrations_per_cm": [3698, 3796], "bonded_neighbours_Å": {"O126": "H144 0.96, Al112 1.85, Al105 1.95", "O133": "H147 0.97, Al107 1.90, Al105 2.11, W153 2.19", "H144": "O126 0.96", "H147": "O133 0.97", "W153": "O122 1.82, O114 1.91, O133 2.19, Cl155 2.29, Cl154 2.42, Cl156 2.46", "Cl156": "W153 2.46"}, "bader_charges_e": {"O126": -1.44, "O133": -1.39, "H144": 0.57, "H147": 0.6, "W153": 2.6, "Cl156": -0.66}, "moments_muB": {"cell": 1.0, "W153": 0.76}, "gap_eV": {"r²SCAN+rVV10": 1.01, "HSE06-D3(BJ)": 2.15}, "band_edges_from_the_vacuum_eV": {"r²SCAN+rVV10": {"highest_filled": -4.98, "lowest_empty": -3.97}, "HSE06-D3(BJ)": {"highest_filled": -5.75, "lowest_empty": -3.6}}, "dipole_e_Å": -0.41}, {"state": "the path's start", "is": "a minimum", "energy_eV": 0.5, "lengths_Å": {"H144–Cl156": 2.39, "O126–H144": 0.98, "H147–O126": 1.01, "W153–Cl156": 2.56, "O133–H147": 2.39}}, {"state": "the path's end", "is": "a minimum", "energy_eV": 0.74, "lengths_Å": {"H144–Cl156": 1.34, "O126–H144": 1.62, "H147–O126": 0.97, "W153–Cl156": 5.16, "O133–H147": 2.5}, "stiff_vibrations_per_cm": [2171, 3579], "bonded_neighbours_Å": {"O126": "H147 0.97, Al112 1.87, Al105 1.92", "O133": "W153 1.78, Al107 1.90, Al105 2.14", "H144": "Cl156 1.34", "H147": "O126 0.97", "W153": "O133 1.78, O114 1.90, O122 1.91, Cl155 2.35, Cl154 2.36", "Cl156": "H144 1.34"}, "bader_charges_e": {"O126": -1.45, "O133": -1.25, "H144": 0.41, "H147": 0.61, "W153": 2.61, "Cl156": -0.47}, "moments_muB": {"cell": 1.0, "W153": 0.74}, "gap_eV": {"r²SCAN+rVV10": 1.06, "HSE06-D3(BJ)": 2.26}, "dipole_e_Å": -0.48}, {"state": "the surface after the step", "is": "a minimum", "lengths_Å": {"H147–O126": 0.96, "O133–H147": 2.47}, "stiff_vibrations_per_cm": [3754], "bonded_neighbours_Å": {"O126": "H147 0.96, Al112 1.83, Al105 1.89", "O133": "W153 1.78, Al107 1.90, Al105 2.14", "H147": "O126 0.96", "W153": "O133 1.78, O114 1.90, O122 1.91, Cl155 2.35, Cl154 2.37"}, "bader_charges_e": {"O126": -1.48, "O133": -1.25, "H147": 0.6, "W153": 2.61}, "moments_muB": {"cell": 1.0, "W153": 0.74}, "gap_eV": {"r²SCAN+rVV10": 1.06, "HSE06-D3(BJ)": 2.27}, "band_edges_from_the_vacuum_eV": {"r²SCAN+rVV10": {"highest_filled": -4.26, "lowest_empty": -3.2}, "HSE06-D3(BJ)": {"highest_filled": -5.05, "lowest_empty": -2.79}}, "dipole_e_Å": -0.2}, {"state": "the leaving gas", "is": "a molecule of HCl", "lengths_Å": {"H144–Cl156": 1.28}, "stiff_vibrations_per_cm": [2970], "bonded_neighbours_Å": {"H144": "Cl156 1.28", "Cl156": "H144 1.28"}, "bader_charges_e": {"H144": 0.29, "Cl156": -0.29}, "homo_lumo_gap_eV": {"r²SCAN+rVV10": 7.77, "HSE06-D3(BJ)": 8.29}}]}, "structures": {"about": "Positions in Å of the reacting groups and the atoms that hold them, with the vacuum along +z. The slab is periodic in its plane, so two bonded atoms may be printed a cell apart. The minima and saddles are r²SCAN+rVV10's.", "the path's start": "Al105 9.97 6.83 11.29; Al107 11.69 4.71 11.70; Al112 7.16 6.24 11.71; O114 14.01 6.74 12.63; O122 12.26 8.82 12.58; O126 8.80 5.75 12.81; O133 11.34 6.28 12.54; H144 9.07 6.25 13.61; H147 9.38 4.93 12.80; W153 12.59 7.27 13.69; Cl154 12.96 5.39 15.19; Cl155 13.53 8.65 15.32; Cl156 10.47 7.48 15.11", "the path's end": "Al105 9.84 6.81 11.31; Al107 11.69 4.65 11.68; Al112 7.17 6.22 11.72; O114 14.09 6.75 12.59; O122 12.35 8.82 12.54; O126 8.77 5.85 12.60; O133 11.34 6.21 12.71; H144 8.42 5.90 14.18; H147 9.17 4.97 12.61; W153 12.53 7.22 13.57; Cl154 13.42 5.89 15.31; Cl155 11.49 8.43 15.29; Cl156 7.97 5.65 15.41"}, "notes_on_the_results": {"doubts": ["The program warned of the lowest product in HSE06-D3(BJ) (dispersion reference change).", "Another proposed path, which might be lower, came to nothing in DFT. The path has a hump, at which no saddle was found.", "The path starts where O133–H147 parted already. No path up to there was converged, so a higher saddle may come first."]}, "run_times": ["search for the lowest product with the learned potential PET-MAD and D3(BJ), 3 runs (156 to 160 atoms): 530 to 765 s each on 16 vCPUs (AMD EPYC).", "first guesses at the step's saddles with the learned potential PET-MAD and D3(BJ), 3 runs (156 to 160 atoms): 344 to 864 s each on 16 vCPUs (AMD EPYC, Intel Xeon).", "relaxations with a learned potential, and not DFT, 3 runs (154 to 158 atoms): 17 to 44 s each on one shared H100.", "checks of the proposed structures with the learned potential PET-MAD and D3(BJ), 4 runs (156 to 160 atoms): 46 to 208 s each on 8 vCPUs (AMD EPYC, Intel Xeon).", "r²SCAN+rVV10 relaxation in our DFT code, with the learned potential PET-MAD choosing the steps, 18 runs (154 to 158 atoms): 35 to 836 s each on 16 vCPUs (AMD EPYC, Intel Xeon).", "r²SCAN+rVV10 single point in our DFT code, with a search for lower electronic states, 20 runs (154 to 158 atoms): 46 to 335 s each on 16 vCPUs (AMD EPYC, Intel Xeon).", "r²SCAN+rVV10 relaxation of a molecule in our DFT code, with the learned potential PET-MAD choosing the steps, 2 runs (2 to 6 atoms): 27 to 123 s each on 8 vCPUs (AMD EPYC, Intel Xeon).", "r²SCAN+rVV10 single point of a molecule in our DFT code, with a search for lower electronic states, 2 runs (2 to 6 atoms): 27 to 49 s each on 8 vCPUs (AMD EPYC, Intel Xeon).", "relaxations with the learned potential PET-MAD and D3(BJ), 3 runs (154 to 158 atoms): 53 to 141 s each on 16 vCPUs (AMD EPYC, Intel Xeon).", "search for the step's paths with the learned potential PET-MAD and D3(BJ) (156 atoms): 7,139 s on 16 vCPUs (AMD EPYC).", "searches for saddles and their ends with a learned potential, and not DFT, 3 runs (156 atoms): 15 to 144 s each on one shared H100.", "turning groups about their bonds, with no energies: 2 s on 4 vCPUs (AMD EPYC).", "r²SCAN+rVV10 search for saddles and their ends in our DFT code, with the learned potential PET-MAD choosing the steps (156 atoms): 13,609 s on 16 vCPUs (Intel Xeon).", "rev-vdW-DF2 single point in our DFT code, with a search for lower electronic states, 2 runs (154 to 156 atoms): 113 to 154 s each on 16 vCPUs (Intel Xeon).", "RPBE single point in our DFT code, with a search for lower electronic states, 2 runs (154 to 156 atoms): 66 to 73 s each on 16 vCPUs (Intel Xeon).", "HSE06-D3(BJ) single point in our DFT code, with a search for lower electronic states, 2 runs (154 to 156 atoms): 250 to 274 s each on 16 vCPUs (AMD EPYC).", "rev-vdW-DF2 single point of a molecule in our DFT code, with a search for lower electronic states (2 atoms): 16 s on 8 vCPUs (AMD EPYC 9755).", "RPBE single point of a molecule in our DFT code, with a search for lower electronic states (2 atoms): 8 s on 8 vCPUs (Intel Xeon).", "HSE06-D3(BJ) single point of a molecule in our DFT code, with a search for lower electronic states (2 atoms): 13 s on 8 vCPUs (Intel Xeon).", "rev-vdW-DF2 single points on 2 structures in our DFT code, with a search for lower electronic states (156 atoms): 466 s on 16 vCPUs (Intel Xeon).", "RPBE single points on 2 structures in our DFT code, with a search for lower electronic states (156 atoms): 90 s on 16 vCPUs (AMD EPYC).", "HSE06-D3(BJ) single points on 2 structures in our DFT code, with a search for lower electronic states (156 atoms): 489 s on 16 vCPUs (AMD EPYC).", "r²SCAN+rVV10 force constants by finite differences in our DFT code, 3 runs (154 to 156 atoms): 1,528 to 2,308 s each on 16 vCPUs (Intel Xeon).", "r²SCAN+rVV10 force constants by finite differences in our DFT code (2 atoms): 31 s on 8 vCPUs (Intel Xeon)."]}